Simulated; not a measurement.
{"film": "amorphous In–Zn oxide (In:Zn = 5:1)", "defect": "a doubly ionised oxygen vacancy", "series": "Oxygen vacancies in whole cells of amorphous In–Ga–Zn oxides, from film to film", "method": "Plane-wave PAW DFT in our DFT code, at the one k-point (¼, ¼, ¼) and at the film's own fixed lattice. r²SCAN found the structures, with the middle of a smooth cutoff at 330 eV in the searches and then at 540 eV. HSE06, DD-PBE0 and HISS are single points at those structures, at 510 eV. DD-PBE0 has 1/ε∞ = 0.244 of exact exchange, by the film's calculated ε∞, and HISS is a double range-separated hybrid. An even number of electrons was relaxed without spin, and then tested for a lower magnetic state in r²SCAN, but not in the hybrids. \"HSE06, relaxed\" has each structure converged again in HSE06. The search alone was at the k-point (½, ½, ½). A site is named by the metals about its O in the perfect film. A vacancy's site is the O's place that is left over when all O are matched to those by the least movement. The vacancy was relaxed at every O, and again with each near O halfway into it. Further starts came from a learned potential, which relaxed nine hard shakes at every O, and annealed the 16 lowest sites for 16 ps at up to 900 K. The neutral vacancy was relaxed at every O and about the lowest ionised forms, with metals drawn together, but had no anneal of its own, which may raise the level. A neutral form counts only if it keeps its electrons, though one that gives them to the conduction band may lie lower. A minimum or a hop wasn't kept if its atoms that move over 0.5 Å (16 or more, for a neutral form) form a chain across the cell, and so join their own images. A glass can relax for good when it's disturbed. So at low or limiting minima the defect was undone and the film relaxed, and any gain of over 0.05 eV was added back there, and at each minimum that is nearer to that film than to the first. That test can miss a gain, so a low site may still owe some of its depth to one. It can also find a gain that a form hadn't taken, which puts that form too high. A vacancy's O was put back in its own place and in other holes, 24 of them for the lowest sites. A minimum's chain across the cell was counted from the first film. But once the search had ended, up to two refused minima of charge +2 were tested further, if they lay over 0.05 eV under the lowest and had no chain as counted from a film that had relaxed for good. Each was kept if it stayed that low after more tests for a gain, and also after allowing for its change against plain vacancies in a cell four times as large. A gain that those tests found was also added back at any kept minimum that is nearer to its film than to every earlier one. The table's energies are r²SCAN single points at 540 eV on the search's structures. An O's lowest minimum may also be one that the search for hops came upon, and the low sites were searched hardest. The cell's lowest were relaxed again at 540 eV. A linear fit of ours, of the hybrids' energies to interatomic distances, then picked any further minima of charge +2 that a hybrid might put under the lowest, and up to three of those were converged too. One was passed over if it lay in another relaxed film, or if its own or a neighbour's undoing showed a gain in r²SCAN, or by that fit one of over half its depth in a hybrid. No value is the fit's. A formation energy has the Fermi level at the same method's conduction edge, with the atoms at rest, counts O from ½O₂ and H from ½H₂, and has Kumagai and Oba's correction for a charge's images, as the mean over the cell's converged structures at that charge. The level is the Fermi level at which the lowest forms that were found at the two charges tie, wherever they lie in the cell. It's counted from that edge, so one in the gap is negative. Lengths, charges and harmonic wavenumbers are r²SCAN's. In, Ga and Zn count as bonded to O within 2.65, 2.35 and 2.5 Å, and to H within 2.45, 2.2 and 2.25. A bond to O is broken or made if it passes that by 0.15 Å on both sides.", "film's_making": "The film is modelled by 7 cubic, periodic and stoichiometric cells of 174 atoms, with no surface and no hydrogen of their own. A learned potential cooled each from a melt, at 30 K/ps from 1,900 to 700 K, at no pressure. Most compositions were cooled more slowly, but those like this one then tend to crystallise. 1 more of this film's cells was dropped for beginning to crystallise. r²SCAN relaxed the cells to zero pressure, though a cube keeps a shear stress of about 1 GPa, and aged them: it put a vacancy (neutral, and +2) or a proton at each O, or a hydride beside each metal atom, relaxed, undid that and relaxed again, and kept any form that was over 0.04 eV lower with no O–O or metal–metal bond. A wider search can still find lower ones. A sputtered or ALD film isn't made so, and its structure may differ.", "known_errors": "In six cells of different compositions, r²SCAN's search for the ionised vacancy went on with more starts at every O, about 65% more hops and a longer anneal at 1,000 K, which lowered the lowest site in two, by 0.05 and 0.15 eV (2 and 10% of the long-range barrier). None of those cells was of lowered density. A minimum that is nearer to several relaxed films than to the first takes the greatest of their gains, which may be too much. At the search's own sites every method takes r²SCAN's gain, which the lowest has in about a third of the cells. Some of a site's depth in a hybrid may be a gain of the film's that r²SCAN lacks. The remaining tests were of defects at single sites in such films. Forms in five compositions were relaxed again in cells eight times as large, in r²SCAN at the lower cutoff and with no new search. Some bare vacancies then gave their electrons to the band, and fell by 0.4 to 1.5 eV (30% of r²SCAN's gap or more), so the small cell can hold forms that a film wouldn't. They were all three neutral ones whose filled level lay within 0.3 eV of the conduction edge, three of 13 from there to 0.7, and seven of nine at +1 within 0.6, but none of 13 deeper forms. With electrons kept at the defect, 39 levels moved by 0.05 eV (root mean square; 4% of that gap), and 81 formation energies by 0.06, but 20 others, in which more than five atoms move over 0.5 Å, by 0.18 (15%). At the same structures, 16 r²SCAN levels differed in VASP by 0.04 eV, and 40 formation energies by 0.07 (root mean squares; 3 and 5% of the gap). From each method's conduction edge, 29 levels lay on average 0.57 eV higher in r²SCAN than in the RPA with G₀W₀'s edge, and 0.40 higher in HSE06 (19 and 14% of G₀W₀'s gap). DD-PBE0's and HISS's differed from the RPA's by 2 and 5% of it (root mean squares), though their gaps are 17% wider.", "lab_check": "We found no measured thermodynamic level or formation energy of this defect in an amorphous film, so those and their trends with composition are unchecked. In crystalline ZnO, each method makes the vacancy deep, with no stable +1 charge, as is observed. Its filled level's depth there was 32% (1.0 eV) less than its absorption peak's energy in HSE06, which misses our bar of 0.8 eV, and 9 to 11% less in DD-PBE0 and HISS. With no bar set, 53 neutral vacancies' filled levels in amorphous InGaZnO₄ were compared with the mean optical depths of states in two sorts of transistor, which were put down to vacancies only by comparison with DFT. On average HSE06's were 17 and 31% too shallow, DD-PBE0's 36 and 13% too deep, and HISS's within 15%. HSE06's gap of amorphous InGaZnO₄ is 21% under measured ones, and DD-PBE0's and HISS's are 8 to 9% over.", "cell": {"name": "cell 2", "atoms": "In60 Zn12 O102", "side_Å": 13.31, "film's_density_g/cm³": 6.63, "defects_per_cm³": "4e+20"}, "table_in_r²SCAN": {"columns": "the O that was taken out and its metals; after a plain relaxation, the O whose place is vacant, the furthest move of an atom in Å and the energy; and the energy of the lowest minimum that was found with the first O's place vacant. Energies are in eV, over the table's lowest.", "rows": ["72 In2Zn2 72 1.3 1.68 1.68", "73 In2Zn2 73 1.2 2.00 2.00", "74 In3Zn 74 0.3 1.74 1.62", "75 In3Zn 75 0.5 1.14 1.09", "76 In2Zn 76 1.0 0.71 0.60", "77 In3Zn 77 1.2 1.44 1.44", "78 In3Zn 78 0.9 0.88 0.88", "79 In3Zn 79 1.4 0.83 0.75", "80 In4 80 0.8 1.64 1.64", "81 In3 152 1.5 0.89 0.87", "82 In3 82 1.3 1.78 1.78", "83 In3Zn 83 0.6 1.82 1.71", "84 In4 84 0.9 1.80 1.62", "85 In3Zn 75 1.5 1.20 1.20", "86 In3Zn 92 2.9 0.86 none", "87 In4 146 2.6 0.39 none", "88 InZn2 88 0.7 1.88 1.88", "89 In3 89 0.8 0.35 0.21", "90 In3 90 1.4 0.44 0.43", "91 In3Zn 91 0.8 1.41 1.41", "92 In4 92 1.1 0.86 0.86", "93 In4 141 3.7 0.67 none", "94 In4 106 1.8 1.03 0.99", "95 In3Zn 95 0.7 1.82 1.82", "96 In3Zn 96 0.7 1.59 1.59", "97 In4 97 1.2 0.87 0.40", "98 In3Zn 98 1.1 1.52 1.52", "99 In3 99 0.7 1.89 1.89", "100 In2Zn2 100 0.5 1.85 1.16", "101 In4 129 1.6 0.92 1.17", "102 InZn2 102 0.7 1.67 1.38", "103 In4Zn 103 1.7 0.42 0.21", "104 In3Zn 104 0.8 0.98 0.80", "105 In3Zn 105 0.6 0.92 0.74", "106 In3Zn 106 1.2 0.87 0.87", "107 In3 107 1.4 0.67 0.27", "108 In4 108 0.9 1.19 1.19", "109 In4 109 1.1 1.29 1.29", "110 In3Zn 110 1.1 1.37 1.37", "111 In3Zn 111 0.9 2.06 2.06", "112 In3 112 0.6 1.74 1.74", "113 In3 113 1.2 1.37 1.05", "114 In3 114 0.8 2.26 2.26", "115 In3Zn 115 0.3 0.78 0.76", "116 In3Zn 116 0.9 1.48 0.82", "117 In3 117 1.7 0.37 0.37", "118 In3Zn 124 1.9 0.56 none", "119 In3 119 0.9 2.44 2.03", "120 In3Zn 141 2.7 0.45 none", "121 In4 103 1.7 0.83 2.05", "122 In3 122 1.1 0.53 0.53", "123 In3Zn 123 1.3 1.84 1.80", "124 InZn3 124 0.9 0.65 0.54", "125 In2Zn 125 1.1 0.34 0.12", "126 In3 126 1.1 1.27 1.27", "127 In4 127 0.6 1.63 1.63", "128 In4 128 1.1 0.77 0.21", "129 InZn2 129 0.9 1.10 0.92", "130 In3 130 1.3 1.43 1.43", "131 In3Zn 131 1.2 1.17 0.98", "132 In3 132 0.4 2.49 2.49", "133 In3 133 1.4 1.53 1.31", "134 In4 134 0.9 2.14 2.14", "135 In3Zn 135 0.7 2.01 2.01", "136 In4 101 2.4 1.17 2.26", "137 In4 137 1.0 1.80 1.80", "138 In2Zn 138 0.7 1.48 0.83", "139 In2Zn2 139 0.4 1.84 1.84", "140 In4 140 0.9 2.05 2.05", "141 In3Zn 141 0.5 0.40 0.31", "142 In3 142 0.7 1.81 1.81", "143 In3 143 0.8 0.83 0.00", "144 In3Zn 144 1.0 0.85 0.80", "145 In3Zn 145 1.2 0.56 0.56", "146 In4 146 1.4 0.39 0.37", "147 In4 162 1.6 1.18 none", "148 In4 148 1.0 2.04 2.04", "149 In4 146 1.7 0.39 0.98", "150 In4 150 0.9 2.28 1.30", "151 In3Zn 151 1.1 0.97 0.97", "152 In4 158 1.6 0.49 0.53", "153 In3Zn 152 2.5 0.76 0.94", "154 In4 125 2.3 0.35 none", "155 In3 155 1.2 1.59 1.30", "156 In4 146 3.2 0.39 none", "157 In4 157 1.2 1.83 1.83", "158 In4 158 1.0 0.48 0.48", "159 In3 159 1.3 0.81 0.81", "160 In4 160 1.5 1.52 1.52", "161 In3 161 1.0 0.93 0.36", "162 In4 162 1.3 1.18 1.18", "163 In4 163 1.0 1.79 1.57", "164 In3 89 2.5 0.21 none", "165 In4 165 0.7 1.43 1.24", "166 In3Zn 166 1.0 2.44 2.44", "167 In2Zn 167 0.9 0.97 0.96", "168 In3 168 1.6 1.35 1.34", "169 In4 125 1.8 0.35 none", "170 In4 170 0.6 2.66 2.66", "171 In4 171 0.9 1.34 1.33", "172 In4 89 2.4 0.48 0.92", "173 In4 173 0.9 1.37 1.04"], "after_a_plain_relaxation": {"mean_eV": 1.23, "standard_deviation_eV": 0.6, "mean_by_metals_eV": {"In2Zn": "0.88 at 4 sites", "In4": "1.19 at 36 sites", "In3Zn": "1.22 at 30 sites", "In3": "1.26 at 23 sites", "InZn2": "1.55 at 3 sites", "In2Zn2": "1.85 at 4 sites"}}}, "cell's_gap_eV": {"r²SCAN": 0.89, "HSE06": 1.91, "DD-PBE0": 2.54, "HISS": 2.81, "HSE06, relaxed": 1.98}, "lowest_at_charge_+2": [{"site": "O 143 (In3)", "its_metals_in_the_perfect_film_(and_how_many_O_each_has)": "In at 2.08 Å (6 O), In at 2.10 Å (5 O), In at 2.11 Å (4 O)", "film's_change": {"furthest_move": "In by 1.41 Å", "move_over_0.5_Å": "2 In, 6 O and 1 Zn", "bonds_broken": "4 In–O and 1 Zn–O", "bonds_made": "4 In–O and 2 Zn–O"}, "atoms_within_3.5_Å_xyz": "O 0.15 0.83 1.62; In 1.92 -0.04 0.72; O -1.39 1.61 -0.90; In -2.07 0.20 1.12; In 0.46 1.84 -1.86; O 2.29 1.22 -1.06; O -0.23 -2.83 -0.39; O 2.46 -1.52 -0.81; O -1.41 -1.49 2.28; O 1.56 -1.55 2.16; Zn 0.03 -2.72 1.44; O -3.20 -0.57 -0.46; Zn 1.21 -2.74 -1.68", "formation_energy_eV": {"r²SCAN": 1.02, "HSE06": 1.19, "DD-PBE0": 1.76, "HISS": 2.46}, "notes": ["Converging it again in HSE06 moved an atom by 0.5 Å, to the same structure as another site, so it has no value of its own in relaxed HSE06."]}, {"site": "O 143 (In3)", "its_metals_in_the_perfect_film_(and_how_many_O_each_has)": "In at 2.08 Å (6 O), In at 2.10 Å (5 O), In at 2.11 Å (4 O)", "film's_change": {"furthest_move": "In by 1.41 Å", "move_over_0.5_Å": "2 In and 4 O", "bonds_broken": "3 In–O", "bonds_made": "3 In–O"}, "atoms_within_3.5_Å_xyz": "O 0.17 0.73 1.70; In 1.93 -0.13 0.80; O -1.40 1.52 -0.83; In -2.09 0.14 1.18; In 0.46 1.72 -1.80; O 2.28 1.12 -1.00; O 2.56 -1.55 -0.72; O -1.43 -1.54 2.34; O 1.56 -1.70 2.23; O 0.00 -3.25 -0.17; O -3.20 -0.64 -0.41; Zn -0.13 -2.88 1.64", "formation_energy_eV": {"r²SCAN": 1.08, "HSE06": 1.29, "DD-PBE0": 1.85, "HISS": 2.49, "HSE06, relaxed": 1.35}}, {"site": "O 125 (In2Zn)", "its_metals_in_the_perfect_film_(and_how_many_O_each_has)": "Zn at 1.95 Å (4 O), In at 2.06 Å (5 O), In at 2.13 Å (6 O)", "film's_change": {"furthest_move": "O by 1.71 Å", "move_over_0.5_Å": "10 O and 2 Zn", "bonds_broken": "6 In–O and 2 Zn–O", "bonds_made": "7 In–O and 3 Zn–O"}, "atoms_within_3.5_Å_xyz": "O 0.89 -0.60 1.37; In -1.24 -1.34 0.86; In 2.15 0.09 -0.30; O 0.97 1.78 -1.02; O -2.71 -0.28 -0.09; Zn -0.52 1.61 -2.31; O -0.47 -2.92 -0.27; In 0.31 0.85 2.89; O -1.56 -0.29 2.67; O -1.72 2.50 -1.00; In -0.09 3.23 0.23; O 0.73 2.63 2.01", "formation_energy_eV": {"r²SCAN": 1.16, "HSE06": 1.37, "DD-PBE0": 1.94, "HISS": 2.6, "HSE06, relaxed": 1.43}, "notes": ["Converging it again in HSE06 moved an atom by 0.6 Å, to the same structure as another site, so the two count once in relaxed HSE06."]}, {"site": "O 89 (In3)", "its_metals_in_the_perfect_film_(and_how_many_O_each_has)": "In at 2.08 Å (5 O), In at 2.18 Å (5 O), In at 2.19 Å (6 O)", "film's_change": {"furthest_move": "O by 0.77 Å", "move_over_0.5_Å": "2 O and 1 In", "bonds_broken": "2 In–O", "bonds_made": "2 In–O"}, "atoms_within_3.5_Å_xyz": "O 0.27 -0.67 -1.97; In -0.98 2.02 -0.09; In 1.97 0.51 -1.30; O -2.46 0.59 -0.10; In -0.66 -1.75 1.84; O 0.22 1.95 -1.76; O 2.71 -0.46 0.34; O -0.18 2.33 1.74; O -1.93 -2.18 0.28; In -2.39 -0.94 -1.49; O 0.85 -0.67 2.78; O -1.96 -0.31 2.75; In -0.52 0.73 -3.36", "formation_energy_eV": {"r²SCAN": 1.37, "HSE06": 1.24, "DD-PBE0": 1.83, "HISS": 2.01, "HSE06, relaxed": 1.34}, "notes": ["The fit picked this site."]}], "lowest_at_charge_0,_from_222_starts": [{"site": "O 88 (InZn2)", "trapped_electrons": {"of_the_highest_filled_level": "In with 3 O has 21% (and gains 0.75 e), Zn with 3 O has 18% (and gains 0.40 e)", "closest_of_those_metals": "In–Zn at 2.59 Å, against 3.42 in the perfect film"}, "film's_change": {"furthest_move": "In by 0.74 Å", "move_over_0.5_Å": "1 In, 2 O and 1 Zn", "bonds_broken": "2 In–O", "bonds_made": "2 In–O and 1 Zn–O"}, "atoms_within_3.5_Å_xyz": "In 1.43 -0.07 0.85; Zn -0.41 1.64 0.20; Zn -1.56 -0.26 -2.06; O -1.41 -2.01 -1.23; O 0.91 -1.71 2.12; O 2.67 -0.89 -0.62; O -2.32 1.49 0.91; O 0.28 -0.33 -3.10; O -0.32 2.86 -1.35; O -1.99 -1.95 1.73", "formation_energy_eV": {"r²SCAN": 2.21, "HSE06": 2.02, "DD-PBE0": 2.03, "HISS": 2.34, "HSE06, relaxed": 2.05}}, {"site": "O 99 (In3)", "trapped_electrons": {"of_the_highest_filled_level": "In with 4 O has 18% (and gains 0.56 e), In with 4 O has 17% (and gains 0.51 e)", "closest_of_those_metals": "In–In at 2.77 Å, against 3.32 in the perfect film"}, "film's_change": {"furthest_move": "O by 0.71 Å", "move_over_0.5_Å": "1 O", "bonds_made": "2 In–O"}, "atoms_within_3.5_Å_xyz": "In 1.08 -0.81 -1.20; In -0.13 1.65 -0.84; In -0.50 -1.11 2.24; O -1.66 -1.95 0.75; O -1.06 0.85 2.33; O -0.86 -1.75 -1.91; O -2.12 1.13 -1.65; O 3.01 -0.25 -0.45; In -2.65 -0.81 -1.38; O 1.40 -1.98 2.05; O 1.26 -2.92 -0.90; O 1.46 2.98 -0.01; O 2.06 0.91 2.45; O -1.33 3.06 0.19; Zn 2.99 -0.79 1.55; In -2.70 1.81 1.22", "formation_energy_eV": {"r²SCAN": 2.71, "HSE06": 2.5, "DD-PBE0": 2.5, "HISS": 2.88, "HSE06, relaxed": 2.52}}], "level_(+2/0)_from_the_conduction_edge_eV": {"r²SCAN": 0.59, "HSE06": 0.42, "DD-PBE0": 0.13, "HISS": 0.17}, "methods_agree_on_its_sign": true, "notes": ["In the search, the defect was undone at 50 minima of charge +2, and gains of up to 0.27 eV were added back at 9 of all 440.", "In the search's r²SCAN a refused minimum lay 0.19 eV (18% of the long-range barrier) under the lowest site, in a film that had relaxed for good, with the gain that was then known added back. It wasn't kept, as its own or a neighbouring minimum's test found a still lower film, though it may not have taken all that gain.", "In the search's r²SCAN a refused minimum lay 0.05 eV (5% of the long-range barrier) under the lowest site, in a film that had relaxed for good, with the gain that was then known added back. It wasn't kept, as after further tests for a gain it lay 0.05 eV under, and then rose by 0.29 in a cell four times as large.", "Of the minima that the fit picked, 2 were converged and kept; 6 were passed over for a likely gain of the film's, which wasn't added back."], "run_times": ["rough r²SCAN relaxations of a search, in our DFT code, 116 runs (173 atoms): 91 to 2,656 s each on 4 vCPUs (AMD EPYC, Intel Xeon).", "relaxations with a learned potential, and not DFT, 2 runs (173 atoms): 91 s each on one shared H100.", "anneals by molecular dynamics, and relaxations with a learned potential, and not DFT, 2 runs (173 atoms): 349 to 392 s each on one shared H100.", "r²SCAN single points at the search's sites, with the search for lower states, in our DFT code, 7 runs (173 atoms): 24 to 112 s each on one H100.", "r²SCAN relaxation and single point, in our DFT code, 12 runs (173 to 174 atoms): 195 to 894 s each on 8 vCPUs (AMD EPYC, Intel Xeon).", "single points in HSE06, DD-PBE0, HISS, with the search for lower states, in our DFT code, 20 runs (173 atoms): 41 to 68 s each on one H100.", "HSE06 relaxation and single point, in our DFT code, 11 runs (173 atoms): 23 to 36 s each on one H100.", "single points in HSE06, DD-PBE0, HISS, with the search for lower states, in our DFT code (174 atoms): 1,539 s on 16 vCPUs (Intel Xeon).", "HSE06 relaxation and single point, in our DFT code (174 atoms): 1,966 s on 16 vCPUs (Intel Xeon).", "rough r²SCAN relaxations of a search, in our DFT code (174 atoms): 39 s on 8 vCPUs (AMD EPYC).", "single points in r²SCAN, HSE06, DD-PBE0, HISS, with the search for lower states, in our DFT code (174 atoms): 3,506 s on 32 vCPUs (AMD EPYC).", "single points in HSE06, with the search for lower states, in our DFT code (174 atoms): 49 s on one H100.", "the whole cell's rough r²SCAN force constants, by finite differences, in our DFT code, 19 runs (173 atoms): 147 to 201 s each on one H100.", "r²SCAN saddle search and single point, in our DFT code, 9 runs (173 atoms): 221 to 1,331 s each on 8 vCPUs (AMD EPYC, Intel Xeon).", "HSE06 saddle search and single point, in our DFT code, 9 runs (173 atoms): 32 to 54 s each on one H100.", "the molecule O₂ in each method, in our DFT code (2 atoms): 76 s on one H200."]}